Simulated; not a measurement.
{"formula": "Rb3HgZn2F9", "space_group": "P-3m1", "property": "electric field gradients and quadrupole couplings", "method": {"name": "r²SCAN", "program": "dft", "known_error": "These runs use's own PAW data, which differ from the ground state's."}, "notes": ["The gradients are for atoms at rest. Vzz is the tensor's principal value of largest size. A coupling is the size of eQVzz/h, for the isotope's tabulated quadrupole moment Q (Stone, IAEA, INDC(NDS)-0833, 2021). A site's number counts its element's sites in the structure's order.", "Spin–orbit coupling is left out, which can move the gradients at and beside Hg. In our tests it moved some heavy elements' by next to nothing, and Bi's in Bi₂Se₃ by over half.", "We haven't compared a gradient at Hg with measurement, so the known error doesn't cover it.", "The remaining notes are on the crystal's structure and ground state.", "The gap of a halide in r²SCAN is typically 25 to 35% too narrow, by our tests."], "structure": {"cell": {"a": 5.98, "c": 7.387}, "sites": [["Rb", "1a", 0, 0, 0], ["Rb", "2d", "1/3", "2/3", 0.3326], ["Hg", "1b", 0, 0, 0.5], ["Zn", "2d", "1/3", "2/3", 0.8488], ["F", "3e", 0.5, 0, 0], ["F", "6i", 0.1768, 0.8232, 0.685]], "relaxed_in": "r²SCAN", "starting_structure": "a calculated one from the Alexandria database"}, "values": {"sites": {"Rb1": {"Vzz_1e21_V_per_m2": 0.73, "asymmetry": 0.0, "isotope": "87Rb", "quadrupole_coupling_size_MHz": 2.34, "highest_NQR_line_MHz": 1.17}, "Rb2": {"Vzz_1e21_V_per_m2": 0.005, "asymmetry": 0.0, "isotope": "87Rb", "quadrupole_coupling_size_MHz": 0.016, "highest_NQR_line_MHz": 0.008}, "Hg": {"Vzz_1e21_V_per_m2": -3.74, "asymmetry": 0.0, "Vzz_axis": "along c", "isotope": "201Hg", "quadrupole_coupling_size_MHz": 35.0, "highest_NQR_line_MHz": 17.5}, "Zn": {"Vzz_1e21_V_per_m2": 0.32, "asymmetry": 0.0, "isotope": "67Zn", "quadrupole_coupling_size_MHz": 0.939, "highest_NQR_line_MHz": 0.282}, "F1": {"Vzz_1e21_V_per_m2": 9.88, "asymmetry": 0.02}, "F2": {"Vzz_1e21_V_per_m2": 10.7, "asymmetry": 0.01}}}, "ground_state": {"method": "r²SCAN", "program": "dft", "energy_above_hull_meV_per_atom": 2, "magnetic_order": "none"}, "run_times": {"this_property": ["r²SCAN single point with electric field gradients (15 atoms, 240 k-points): 20 s on 4 vCPUs (Intel Xeon)."]}}